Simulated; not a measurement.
{"property": "capture of carriers at a defect's level", "host": "α-Al₂O₃", "formula": "Al2O3", "space_group": "R-3c", "defect": "Mg on a site of Al next to a vacancy of Al", "symbol": "Mg_Al–v_Al", "level": "(-1/-2)", "series": ["Capture at the levels of Mg_Al–v_Al in α-Al₂O₃", "Capture at the (-1/-2) level of Mg_Al in α-Al₂O₃, alone and with a neighbouring defect", "Capture at the (-1/-2) level of v_Al in α-Al₂O₃, alone and with a neighbouring defect"], "method": "Every value is calculated by DFT, and not measured, in our plane-wave PAW DFT code. Each is under its method's name: the screened hybrid HSE06; DD-r²SCAN, which is r²SCAN with a share of 1/ε∞ = 0.322 of unscreened exact exchange; the middle-range hybrid HISS; or plain r²SCAN, whose gap is too narrow. The cell has 190 sites, on r²SCAN's lattice, with one mean-value k-point and smooth cutoffs centred on 510 eV (HSE06 and HISS) and 540 eV (DD-r²SCAN and r²SCAN). Each charge's start came from a search of many sites, shapes and spins in r²SCAN and HSE06, on an earlier build. HSE06 relaxed those starts. To find two states that a downhill path joins, one charge's structure is then given the other charge and relaxed. Each method relaxed both states at those spins, and followed each along the line through the minima, with closed shells kept unpolarised. Lower electronic states were searched for at both minima's structures, and not at the other points. The points take a looser SCF tolerance than the default, which moved a test's energy by under 0.2 meV. Where the carrier leaves its orbital on the defect, the difference of the two curves is extended as a straight line. Levels have Kumagai and Oba's correction (Phys. Rev. B 89, 195205), and count from that method's own band edges. The ions beyond the cell are added, as a second vibration that a point charge displaces, to the relaxation energies, Huang–Rhys factors, light, barriers and cross-sections. Cross-sections follow Alkauskas, Yan and Van de Walle (Phys. Rev. B 90, 075202), on each method's anharmonic curves. All take HSE06's electron–phonon coupling with the bands within 26 meV of the edge, uncorrected for the cell's charge, and a point charge's Sommerfeld factor at HSE06's harmonic mean mass. That analysis is by our own code. There is no spin–orbit coupling, dispersion term, vibrational entropy or narrowing of the gap by vibrations.", "lab_check": {"result": "This kind missed most of the marks that were set before it was compared with measurements. Only its levels passed. The figures are HSE06's, mostly for Si, Ge and GaN, and no gate oxide or silicon nitride was checked.", "levels": "Passed in HSE06 and DD-r²SCAN, and missed in the other two. 55 of 57 were found, and missed by 0.13 eV on average (10% of the gap), and by up to 0.67. DD-r²SCAN's missed by 0.13, HISS's by 0.18 and r²SCAN's by 0.28. Differences within a host missed by 0.14 eV, which is 90% of their mean size, though those over 0.2 eV had the right sign in 93% of pairs. The only three in oxides (Ga₂O₃ and ZnO) were all about 0.4 eV too shallow (34 to 71% of their depth). HSE06's gaps of GaN and AlN are 8% too narrow, and the other hybrids' 5 to 16% too wide. Oxides' gaps may be further off.", "relaxation_energies": "Missed. 20 were too large by 0.17 eV on average (53% of the measured mean), as an offset and not a factor, and the other hybrids' were larger still. In GaN about 0.07 eV of that comes from how the measured ones are defined. Changes within a host were good to 28%, and those over 0.1 eV had the right sign in 96% of pairs. Ten phonon energies were 37% too low, largely as they leave out the ions beyond the cell.", "light": "Missed. All 16 energies were too low, by 0.45 eV on average (17%; DD-r²SCAN's missed by 12% and HISS's by 11%) and by up to 1.3 in ZnO, though changes over 0.2 eV within a host all had the right sign. Ten widths in GaN were within 11% on average, but their order was unreliable.", "cross_sections": "Missed badly. 30 of 44 got a value. The 16 that release under three times their relaxation energy were off by a median factor of 10, and by up to 10⁵. The other 14 were off by a median factor of about 6,000, and by up to 10¹⁰ or more, nearly all too low, as were all 7 at attractive centres.", "barriers": "Missed. The cross-sections' own had a value for only 11, which missed by 0.02 eV on average, or as much as their size. Of the 16 classical barriers on the curves, 8 were under 0.1 eV, and the rest were 0.12 to 2.3 eV. So a high barrier or a small cross-section here doesn't show that the real capture is slow."}, "known_error": "A random sample, of 69 levels of 25 defects, was repeated in HSE06 in a cell about twice as large, at one k-point. In gaps over 2 eV the levels moved by 0.3% of the gap on average, the relaxation energies by 1.5% of their mean and the barriers by 5% of theirs. In narrower gaps those were 1.3%, 7% and 27%, the last mostly in a few cases. Cross-sections typically moved under twofold, but at worst by over 10⁵ (in Ge). By the later, fuller set of those repeats, about one in nine distances between the minima, and one in seven Huang–Rhys factors, moved by 10% or more. Searching 26 crossings in all coordinates changed their barriers by about 20% of their mean, and lowered 5 by over 0.1 eV. In a small cell, VASP's HSE06 repeated 172 sums of the two relaxation energies to 0.3% of their mean in the wider gaps, and to 0.5% in the narrower. In one more it ended in another electronic state, and was 55% higher. A barrier that rests on an extended curve is rough. Searching 61 defects again, with three times the random moves, found a lower state at 7 of their 183 stable charges (4%).", "definitions": "Q is the mass-weighted distance along the straight line from the higher charge's minimum (x = 0) to the lower's (x = 1). A charge's relaxation energy is its energy at the other's structure above its own minimum. Its phonon energy is from the cell's curvature along Q about that minimum, and its Huang–Rhys factor counts the phonons in its relaxation. A barrier on the curves is the least classical energy at which the two states meet, with the carrier at its band's edge. Tunnelling or a crossing off the line can make a real activation energy far lower, and a repulsive centre's field adds to it. Marcus's is (released − λ)²/4λ, for the mean relaxation energy λ, where the two are within twofold. A capture is inverted if it releases more than the final charge's relaxation energy. Light's energies are vertical ones, between the level and that band's edge. They're given where they lie in the gap and both charges keep the carrier on the defect, and don't show that it glows. A width is at half height, for a Gaussian. It takes one vibration along the line for all those in the cell, and so is narrower than they would give wherever soft and stiff ones both take part. A cross-section is for direct capture by many phonons alone, into one final structure, and is the coefficient over √(3kT/m), with the density-of-states mass. It leaves out capture through excited or hydrogen-like states, other vibrations, Auger capture and light, so a real one can be far larger. The carrier is taken to be in its band, though many oxides trap holes by themselves. A host's atom between the sites, with an empty site beside it, has sometimes just swung aside by about 1 Å, with its bonds whole. A small v is a vacancy.", "notes_with_values_in_HSE06_unless_they_name_another_method": ["Some of these results are doubtful; see the notes after them."], "band_gap_eV": {"HSE06": 8.11, "DD-r²SCAN": 10.15, "HISS": 9.45, "r²SCAN": 7.15}, "level_above_valence_band_eV": {"HSE06": 1.84, "DD-r²SCAN": 2.48, "HISS": 2.3, "r²SCAN": 0.75}, "distance_between_the_minima_u½Å": {"HSE06": 4.51, "DD-r²SCAN": 4.57, "HISS": 4.58, "r²SCAN": 4.33}, "longest_move_of_an_atom_Å": {"HSE06": 0.78, "DD-r²SCAN": 0.78, "HISS": 0.78, "r²SCAN": 0.75}, "part_of_each_relaxation_energy_from_ions_beyond_the_cell_eV": 0.39, "states": [{"charge": -1, "net_spin_μB": 1, "structure_in_HSE06": "One Mg lies on a 6-fold site of Al, with 5 O at 1.90 to 2.07 Å. A 6-fold site of Al is empty, 3.61 Å from the Mg. Of the host's other atoms, these have drawn together: O–O from 2.73 to 1.48 Å.", "relaxation_energy_eV": {"HSE06": 1.19, "DD-r²SCAN": 1.21, "HISS": 1.57}, "phonon_energy_meV": {"HSE06": 104, "DD-r²SCAN": 108, "HISS": 118, "r²SCAN": 85}, "Huang_Rhys_factor": {"HSE06": 11.0, "DD-r²SCAN": 11.0, "HISS": 14.0}}, {"charge": -2, "net_spin_μB": 2, "structure_in_HSE06": "One Mg lies on a 6-fold site of Al, with 6 O at 1.93 to 2.11 Å. A 6-fold site of Al is empty, 3.57 Å from the Mg.", "relaxation_energy_eV": {"HSE06": 5.01, "DD-r²SCAN": 5.7, "HISS": 5.82, "r²SCAN": 4.29}, "phonon_energy_meV": {"HSE06": 47, "DD-r²SCAN": 49, "HISS": 49, "r²SCAN": 45}, "Huang_Rhys_factor": {"HSE06": 100.0, "DD-r²SCAN": 110.0, "HISS": 110.0, "r²SCAN": 89.0}}], "electron_capture": {"reaction": "Mg_Al–v_Al(-1) + e⁻ → Mg_Al–v_Al(-2)", "centre": "repulsive", "energy_released_eV": {"HSE06": 6.27, "DD-r²SCAN": 7.67, "HISS": 7.14, "r²SCAN": 6.4}, "barrier_rests_on_an_extended_curve_in": "HSE06, DD-r²SCAN and HISS", "barrier_on_the_curves_eV": {"HSE06": "0.1 to 0.3, by where the extension begins"}, "emitted_light_eV": {"HSE06": 1.26, "DD-r²SCAN": 1.97, "HISS": 1.32, "r²SCAN": 2.11}, "its_width_at_0_K_eV": {"DD-r²SCAN": 1.3, "r²SCAN": 1.31}, "absorbed_light_that_frees_the_carrier_eV": {"HSE06": 7.47, "DD-r²SCAN": 8.89, "HISS": 8.72}, "doubts_on_the_cross_section": "In DD-r²SCAN, HISS and r²SCAN the curves cross close to the minimum at which the coupling was taken, where a coupling that is linear in the move vanishes, so the cross-section may be off tenfold or more, mostly by being too small.", "direct_multiphonon_cross_section_at_300_K_cm²": {"DD-r²SCAN": 4e-20, "HISS": 2.8e-19, "r²SCAN": 2.4e-20}, "its_range_among_the_hybrids_in_decades": 0.8, "in_HSE06": {"coupling_eV_per_u½Å": 0.082, "coupling_taken_at": "Mg_Al–v_Al(-1)", "Sommerfeld_factor_at_300_K": 0.011}}, "hole_capture": {"reaction": "Mg_Al–v_Al(-2) + h⁺ → Mg_Al–v_Al(-1)", "centre": "attractive", "energy_released_eV": {"HSE06": 1.84, "DD-r²SCAN": 2.48, "HISS": 2.3, "r²SCAN": 0.75}, "barrier_rests_on_an_extended_curve_in": "HSE06 and HISS", "barrier_on_the_curves_eV": {"DD-r²SCAN": "not found, as the level stops moving", "r²SCAN": "not found, as the level stops moving"}, "emitted_light_eV": {"HSE06": 0.65, "DD-r²SCAN": 1.26, "HISS": 0.73}, "absorbed_light_that_frees_the_carrier_eV": {"HSE06": 6.85, "DD-r²SCAN": 8.18, "HISS": 8.12, "r²SCAN": 5.04}, "doubts_on_the_cross_section": "The coupling along the line is very weak, as it is where symmetry forbids it, so other vibrations, or a band just past the edge, may carry the capture. An attractive centre often captures much faster through its hydrogen-like states.", "direct_multiphonon_cross_section_at_300_K_cm²": {"HSE06": "under 1e-24", "HISS": "under 1e-24"}, "in_HSE06": {"coupling_eV_per_u½Å": 0.0026, "coupling_taken_at": "Mg_Al–v_Al(-1)", "Sommerfeld_factor_at_300_K": 31.0}}, "agreement_between_methods": {"the_level_lies": {"in the gap's lower half": "HSE06, DD-r²SCAN, HISS and r²SCAN"}, "the_electron's_capture_is": {"inverted": "HSE06, DD-r²SCAN and HISS"}, "the_hole's_capture_is": {"inverted": "HSE06, DD-r²SCAN and HISS"}, "range_of_λ_among_the_hybrids_as_percent_of_its_mean": 17}, "atoms_in_HSE06": {"orbital_that_takes_the_carrier": "By Löwdin's projections at x = 0.29 and one k-point, which can make like atoms differ, it has 49% on O1 (mostly p) and 38% on O2 (mostly p), and 1% on the half of the atoms that is furthest from the defect.", "bonds_and_near_distances_that_change_most_Å_from_-1_to_-2": ["O1–O2 1.477 → 2.838", "O1–Mg1 2.860 → 2.054", "O1–O8 3.475 → 4.081", "Al1–O2 2.311 → 1.837", "O1–O6 2.740 → 3.095", "O10–O2 3.878 → 4.130", "Al2–O2 1.989 → 1.764", "Al2–O12 1.981 → 2.128", "O1–Al3 1.993 → 1.847"], "shortest_distances_between_a_vacancy's_neighbours_Å": ["O–O 1.48 → 2.84 (2.73 in the perfect crystal)", "O–O 2.60 → 2.67 (2.53 in the perfect crystal)", "O–O 2.66 → 2.68 (2.53 in the perfect crystal)", "O–O 2.57 → 2.79 (2.62 in the perfect crystal)", "O–O 2.68 → 2.82 (2.62 in the perfect crystal)", "O–O 2.84 → 2.68 (2.53 in the perfect crystal)"], "columns": "atom | place at x = 0, in Å from the defect's middle | move to x = 1, in Å | moments at x = 0 and 1, in μB | Bader charges likewise", "nearest_atoms": ["Mg1 | 1.22 -0.68 1.14 | -0.05 -0.01 -0.01 | 0.00 0.01 | 1.74 1.74", "O1 | -0.76 -0.83 -0.91 | 0.52 -0.07 0.57 | 0.00 0.76 | -0.83 -1.02", "O2 | -1.67 -0.80 -2.08 | -0.30 0.14 -0.50 | 0.00 0.01 | -0.94 -1.70", "O3 | 2.95 -0.81 1.90 | -0.02 -0.01 0.01 | 0.00 0.00 | -1.72 -1.72", "O4 | 0.13 -2.13 1.83 | 0.02 -0.04 0.09 | 0.00 0.01 | -1.72 -1.71", "O5 | 0.36 0.91 1.85 | 0.01 0.01 0.02 | 0.01 0.01 | -1.71 -1.71", "O6 | -3.03 0.53 -0.20 | 0.06 0.01 -0.04 | 0.01 0.03 | -1.69 -1.68", "O7 | 1.83 -1.93 -0.36 | 0.05 -0.04 0.00 | 0.00 0.11 | -1.71 -1.64", "O8 | -1.96 1.98 -2.57 | -0.03 0.05 -0.01 | 0.01 0.01 | -1.70 -1.70", "O9 | 1.82 0.60 -0.37 | 0.08 0.02 0.02 | 0.00 0.00 | -1.72 -1.72", "O10 | -0.40 2.38 -0.27 | 0.00 -0.01 0.00 | 0.72 0.73 | -1.05 -1.05", "O11 | 0.37 0.70 -2.63 | -0.04 -0.02 0.07 | 0.01 0.02 | -1.70 -1.69", "Al1 | -1.11 0.78 -3.67 | -0.10 -0.10 0.09 | 0.00 0.00 | 2.58 2.59", "Al2 | -3.56 -0.65 -1.47 | 0.12 0.04 -0.13 | 0.00 0.00 | 2.59 2.59", "Al3 | -1.31 -2.11 0.52 | 0.05 -0.02 0.08 | 0.00 0.02 | 2.58 2.59", "O12 | -5.13 -0.72 -0.27 | 0.03 0.00 -0.01 | 0.00 0.00 | -1.73 -1.72"]}, "curves_in_HSE06": {"columns": "x | Q in u½Å | the cell's energy in eV above its own minimum, of Mg_Al–v_Al(-1) | of Mg_Al–v_Al(-2). Brackets mark a point that the curve leaves out, as one charge's electrons are changing their state there or before it, and a dash one that wasn't obtained.", "points": ["-0.25 | -1.14 | 2.634 | –", "-0.20 | -0.90 | 1.437 | (8.047)", "-0.14 | -0.64 | 0.621 | (7.065)", "-0.11 | -0.48 | 0.325 | (6.483)", "0.00 | 0.00 | 0.000 | 4.620", "0.14 | 0.64 | 0.303 | 2.794", "0.29 | 1.29 | 0.852 | 1.697", "0.43 | 1.93 | (0.984) | 1.029", "0.57 | 2.58 | (0.857) | 0.618", "0.71 | 3.22 | (0.809) | 0.333", "0.86 | 3.86 | (0.767) | 0.099", "1.00 | 4.51 | (0.799) | 0.000", "1.18 | 5.30 | (1.077) | 0.186", "1.31 | 5.90 | (1.568) | 0.634", "1.44 | 6.51 | (2.414) | 1.447", "1.57 | 7.07 | (3.656) | 2.661"]}, "host_crystal": {"primitive_cell_Å": ["-4.7596 0.0000 0.0000", "2.3798 -4.1219 0.0000", "-2.3798 1.3740 4.3321"], "supercell_matrix": [[-2, -3, -1], [0, 2, -1], [3, 0, -1]], "nearest_image_Å": 12.7, "means_over_directions_in_r²SCAN": {"optical_permittivity": 3.1, "static_permittivity": 10.1, "mean_longitudinal_optical_phonon_meV": 108}, "masses_of_one_band_and_valley_in_HSE06": {"electron": {"density_of_states": 0.38, "harmonic_mean": 0.38}, "hole": {"density_of_states": 2.1, "harmonic_mean": 0.9}}}, "notes_on_the_results": {"notes_with_values_in_HSE06_unless_they_name_another_method": ["In the search for starts Mg_Al–v_Al(-1) had another spin within 0.1 eV, so its spin is undecided.", "In r²SCAN the search's lowest Mg_Al–v_Al(-1) had a net spin of 3 μB, but that method's values here are at HSE06's spin.", "This Mg_Al–v_Al(-2) lies 0.04 eV above the lowest that was found at that charge. The level between the two charges' lowest states is at 1.80 eV from the valence band's edge.", "At the other charge's structure Mg_Al–v_Al(-2) has a lower electronic state than the one whose values are given: by 3.29 eV in HSE06 (net spin 0 μB), 3.88 eV in HISS (net spin 0 μB) and 2.56 eV in r²SCAN (net spin 0 μB).", "In the search for starts this pair at -2 lay above its separated parts at every Fermi level, so there it isn't bound, and would last only while they can't move.", "When the lowest Mg_Al–v_Al(-2) was given a hole, it relaxed to a state 0.22 eV above the lowest Mg_Al–v_Al(-1).", "In HSE06, DD-r²SCAN, HISS and r²SCAN the carrier changes its orbital on the defect between the minima. The curves keep to one orbital, so barriers beyond that change are less sure.", "In HSE06, HISS and r²SCAN an atom moves by over 0.6 Å, so one straight vibration describes the change only roughly.", "In DD-r²SCAN and r²SCAN the level stops moving along the line before it reaches the valence band. An excited state, which an extended curve may follow, or other motions could still take it there, so this doesn't show that holes are captured slowly.", "In DD-r²SCAN a curve has a hump between the minima, so the straight line is a poor path, and its barriers, phonon energies and cross-sections may be far off."]}, "run_times": ["HSE06 relaxation and search for lower electronic states in our DFT code, 4 runs (189 atoms): 23 to 50 s each on one H100.", "HSE06 in our DFT code: both charges' relaxations, the points of both curves, and the searches for lower electronic states (189 atoms): 299 s on one H100.", "HSE06 relaxation of the perfect supercell, and band edges in the primitive cell, in our DFT code (190 atoms): 22 s on one H200.", "HSE06 electron–phonon couplings with the band edges in our DFT code (189 atoms): 79 s on one H100.", "DD-r²SCAN in our DFT code: both charges' relaxations, the points of both curves, and the searches for lower electronic states (189 atoms): 487 s on one H100.", "DD-r²SCAN relaxation of the perfect supercell, and band edges in the primitive cell, in our DFT code (190 atoms): 14 s on one H200.", "HISS in our DFT code: both charges' relaxations, the points of both curves, and the searches for lower electronic states (189 atoms): 367 s on one H100.", "HISS relaxation of the perfect supercell, and band edges in the primitive cell, in our DFT code (190 atoms): 28 s on one H200.", "r²SCAN in our DFT code: both charges' relaxations, the points of both curves, and the searches for lower electronic states (189 atoms): 1,118 s on 32 vCPUs (Intel Xeon 6975P-C).", "r²SCAN relaxation of the perfect supercell, and band edges in the primitive cell, in our DFT code (190 atoms): 12 s on 32 vCPUs (AMD EPYC)."]}